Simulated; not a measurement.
{"formula": "RbSbF6", "space_group": "R-3", "property": "electric field gradients and quadrupole couplings", "method": {"name": "r²SCAN", "program": "dft", "known_error": "In our tests on 74 crystals, 83 quadrupole couplings of various elements lay typically 10% from the measured ones, and within 25% four times in five, though small ones can be far off."}, "notes": ["The gradients are for atoms at rest. Vzz is the tensor's principal value of largest size. A coupling is the size of eQVzz/h, for the isotope's tabulated quadrupole moment Q (Stone, IAEA, INDC(NDS)-0833, 2021).", "Spin–orbit coupling is left out, which can move the gradients at and beside Sb. In our tests it moved some heavy elements' by next to nothing, and Bi's in Bi₂Se₃ by over half.", "The remaining notes are on the crystal's structure and ground state.", "The gap of a halide in r²SCAN is typically 25 to 35% too narrow, by our tests."], "values": {"sites": {"Rb": {"Vzz_1e21_V_per_m2": 3.01, "asymmetry": 0.0, "isotope": "87Rb", "quadrupole_coupling_size_MHz": 9.72, "highest_NQR_line_MHz": 4.86}, "Sb": {"Vzz_1e21_V_per_m2": -1.79, "asymmetry": 0.0, "Vzz_axis": "along c", "isotope": "121Sb", "quadrupole_coupling_size_MHz": 23.5, "highest_NQR_line_MHz": 7.05}, "F": {"Vzz_1e21_V_per_m2": 15.3, "asymmetry": 0.08}}}, "structure": {"cell": {"a": 7.616, "c": 7.703}, "sites": [["Rb", "3a", 0, 0, 0], ["Sb", "3b", 0, 0, 0.5], ["F", "18f", 0.0585, 0.2236, 0.6454]], "relaxed_in": "r²SCAN", "starting_structure": "a calculated one from the Materials Project"}, "ground_state": {"method": "r²SCAN", "program": "dft", "energy_above_hull_meV_per_atom": 0, "magnetic_order": "none"}, "notes_on_the_results": {"notes": ["By Löwdin's projections, Sb's p orbital along the axis of Vzz holds 0.50 electrons, and the two across it 0.49 each on average. These counts move charge from anions to cations, so they compare only between sites with like neighbours, and to about 0.03 electron. In our tests an imbalance of under 0.2 electron followed the gradient poorly."]}, "run_times": {"this_property": ["r²SCAN single point with electric field gradients (8 atoms, 320 k-points): 8 s on 4 vCPUs (AMD EPYC).", "r²SCAN single point (8 atoms, 320 k-points): 7 s on 4 vCPUs (AMD EPYC).", "Together these used 60 vCPU-seconds."]}}